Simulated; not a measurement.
{"formula": "K2Se5S4", "space_group": "P1", "property": "orbital make-up of the electronic states", "method": {"name": "r²SCAN+rVV10, with Löwdin's projections of the states", "program": "our DFT code", "known_error": "In our tests on 61 crystals, our DFT code and VASP agreed within 0.05 eV on a centre and 1 point on a share nine times in ten, but another choice of orbitals often changes a share by 10 to 60% of itself, and typically moves a centre by 0.1 eV, or by 0.3 for an early metal's d and 0.7 for a metal's p."}, "notes": ["Our DFT code projects the states on free atoms' orbitals, made orthogonal by Löwdin's method, and our own script averages over energy, so counts and shares are approximate.", "A shell's centre is the mean energy of the middle 80% of its filled states, over all its element's atoms, and its marks are the means around their 10% and 90% points. Its count includes its share of the bonds, so a formally empty shell has one too.", "Energies are from the valence-band top, and states are counted down to −17 eV. A shell may have gaps between its marks, so its centre is a mean and needn't be a level. Weight in a distant band can pull a mark far out, and the centre too.", "The shares of the highest filled and the lowest empty state are means over any states that are degenerate with them. Those within 0.3 eV can differ, since a flatter band nearby can outweigh that state.", "The rest of the states lies in shells that aren't named, such as most elements' outer s, or in no orbital, as between the atoms. Most metals' empty p shells aren't projected on, so their neighbours' counts and shares take in part of that weight.", "These states are calculated without spin–orbit coupling, which would split Se 4p.", "The remaining notes are on the crystal's structure and ground state.", "The gap in r²SCAN+rVV10 is typically 20 to 30% too narrow, by our tests."], "caution": "The crystal's structure or ground state is in some doubt; see the notes after the results.", "structure": {"cell": {"a": 6.326, "b": 6.193, "c": 9.139, "alpha": 91.12, "beta": 98.71, "gamma": 115.27}, "sites": [["K", "1a", 0, 0, 0], ["K", "1a", 0.4042, 0.8918, 0.578], ["Se", "1a", 0.3131, 0.5304, 0.2074], ["Se", "1a", 0.4018, 0.7842, -0.0339], ["Se", "1a", 0.6108, 0.4478, 0.116], ["Se", "1a", 0.6545, 0.1531, 0.2595], ["Se", "1a", 0.8777, 0.8083, 0.6421], ["S", "1a", 0.1493, 0.4728, 0.8022], ["S", "1a", 0.2213, 0.2273, 0.3825], ["S", "1a", 0.8304, 0.4955, 0.7702], ["S", "1a", 0.9728, 0.3161, 0.4471]], "relaxed_in": "r²SCAN+rVV10", "starting_structure": "a calculated one from the Alexandria database"}, "values": {"filled_shells": {"K 3p": {"electrons_per_atom": 6.0, "centre_eV": -13.69, "lower_mark_eV": -13.8, "upper_mark_eV": -13.6}, "Se 4p": {"electrons_per_atom": 4.2, "centre_eV": -2.96, "lower_mark_eV": -7.4, "upper_mark_eV": -0.6}, "S 3p": {"electrons_per_atom": 4.2, "centre_eV": -3.89, "lower_mark_eV": -8.9, "upper_mark_eV": -1.0}}, "shares_within_0.3_eV_of_the_valence_band_top_percent": {"Se 4p": 70, "S 3p": 26, "the rest": 4}, "shares_within_0.3_eV_of_the_conduction_band_bottom_percent": {"Se 4p": 62, "S 3p": 23, "the rest": 15}, "shares_of_the_highest_filled_state_percent": {"Se 4p": 66, "S 3p": 31, "the rest": 3}, "shares_of_the_lowest_empty_state_percent": {"Se 4p": 59, "S 3p": 25, "the rest": 16}}, "ground_state": {"method": "r²SCAN+rVV10", "program": "our DFT code", "energy_above_hull_meV_per_atom": 69, "magnetic_order": "none"}, "notes_on_the_results": {"notes": ["The highest energy at which K 3p holds most of the states is −13.49 eV, with no empty range between that and the next filled states.", "The remaining notes are on the crystal's structure and ground state.", "The crystal's relaxation moved far from the starting structure."]}, "run_times": {"this_property": ["Our DFT code, r²SCAN+rVV10 single point with density of states (11 atoms, 75 k-points, 700-point k-mesh for the density of states): 2.6 min on 16 vCPUs (Intel Xeon)."]}}